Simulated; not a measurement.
{"formula": "CeRh2O5", "space_group": "Pnma", "property": "effective masses", "method": {"name": "r²SCAN without spin–orbit coupling or phonons, as the bare bands' conductivity masses, averaged over each edge's carriers at 300 K", "program": "The DFT code and BoltzTraP2 26.3.1"}, "notes": ["A carrier's mass is the harmonic mean over directions.", "The distance to the next band is the least at one k-point, among the states within 0.1 eV of the edge.", "Values are capped at 50 mₑ. A heavier mass is only rough, and the interpolation's noise can make it far too light.", "Coordinates of k are in the reciprocal axes of the conventional cell."], "caution": "Some of these results are doubtful; see the notes after them.", "values": {"electron_mass_mₑ": 26, "electron_masses_by_direction_mₑ": {"along a": 13, "along c": 47, "along b": "over 50"}, "electron_density_of_states_mass_mₑ": 24, "effective_density_of_conduction_states_at_300_K_per_cm3": 3e+21, "conduction_bottom_at": "Γ", "distance_to_the_next_conduction_band_eV": 0.0, "hole_mass_mₑ": 5.1, "hole_masses_by_direction_mₑ": {"along a": 2.6, "along b": 8.1, "along c": 13}, "hole_density_of_states_mass_mₑ": 10, "effective_density_of_valence_states_at_300_K_per_cm3": 8.5e+20, "valence_top_at": "near k = (0, 0.25, 0.12)", "distance_to_the_next_valence_band_eV": 0.0}, "structure": {"cell": {"a": 7.203, "b": 9.83, "c": 5.133}, "sites": [["Ce", "4c", 0.2367, 0.25, 0.2021], ["Rh", "8d", 0.0827, 0.5588, 0.2499], ["O", "4c", 0.3777, 0.25, 0.5829], ["O", "8d", 0.0167, 0.122, 0.4052], ["O", "8d", 0.1663, 0.0554, 0.9336]], "relaxed_in": "r²SCAN", "starting_structure": "a calculated one from the Materials Project"}, "ground_state": {"method": "r²SCAN", "program": "dft", "energy_above_hull_meV_per_atom": 0, "magnetic_order": "none"}, "notes_on_the_results": {"notes": ["The conduction band comes within 0.02 eV of its bottom at a point near k = (0, 0.25, 0.12) too.", "Electrons, whose edge lies at Γ: 13.2 mₑ along a, 47.4 along c and 61 along b, with a harmonic mean of 26.4. Their band comes within 0.02 eV of that edge at a point near k = (0, 0.25, 0.12), where the gap counts as direct. Their density-of-states mass, with all bands and valleys, is 24.4 mₑ. At the edge's own wavevector, the next band lies 0.03 eV higher. Among the states within 0.1 eV of the edge, that vertical distance falls to zero.", "HSE06 puts the conduction bottom at zone-boundary point k = (0, 0.5, 0), so the electrons' masses may differ from these.", "The gap of these bands, 0.78 eV, is well under HSE06's with spin–orbit coupling, 1.83, so their edges may be other states than the real ones, or have other shapes.", "The conduction band may be cerium's 4f, which r²SCAN misplaces.", "The remaining notes are on the crystal's structure and ground state.", "In our tests on compounds of Rh, Ir, Pd, Pt or Au with oxygen or a halogen, so narrow a gap in r²SCAN was typically 45 to 65% narrower than HSE06's, which may itself be too wide."], "on_the_method": {"known_error": "We have no test on bands as narrow as its electrons' and holes', whose masses depend strongly on the functional, and whose real carriers often hop as small polarons."}}, "run_times": {"this_property": ["r²SCAN single point with band energies, 6 runs (32 atoms, 72 k-points): from 10 s (bands at 2 k-points) to 62 s (bands at 320 k-points) on 16 vCPUs (AMD EPYC), summing to 3.8 min.", "BoltzTraP2, band interpolation and Boltzmann transport (32 atoms, 36 bands, 444 irreducible k-points): 12 s on 4 vCPUs (AMD EPYC).", "Together these used 61 vCPU-minutes."]}}